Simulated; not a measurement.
{"formula": "Sc4GeC2Bi", "space_group": "P-6m2", "property": "orbital make-up of the electronic states", "method": {"name": "r²SCAN, with Löwdin's projections of the states", "program": "our DFT code", "known_error": "In our tests on 61 crystals, our DFT code and VASP agreed within 0.05 eV on a centre and 1 point on a share nine times in ten, but another choice of orbitals often changes a share by 10 to 60% of itself, and typically moves a centre by 0.1 eV, or by 0.3 for an early metal's d and 0.7 for a metal's p."}, "notes": ["Our DFT code projects the states on free atoms' orbitals, made orthogonal by Löwdin's method, and our own script averages over energy, so counts and shares are approximate.", "A shell's centre is the mean energy of the middle 80% of its filled states, over all its element's atoms, and its marks are the means around their 10% and 90% points. Its count includes its share of the bonds, so a formally empty shell has one too.", "Energies are from the Fermi level, and states are counted down to −17 eV. A shell may have gaps between its marks, so its centre is a mean and needn't be a level. Weight in a distant band can pull a mark far out, and the centre too.", "Densities of states are of both spins, and are converged to about 5%, except beside narrow peaks and in dips. Those at the Fermi level are averaged over about 0.1 eV, so beside a steep edge they take in its tail.", "The rest of the states lies in shells that aren't named, such as most elements' outer s, or in no orbital, as between the atoms. Most metals' empty p shells aren't projected on, so their neighbours' counts and shares take in part of that weight.", "The d shell of Sc is wide enough to take in part of the neighbours' states, so its weight in the filled states and at the Fermi level can be too high.", "These states are calculated without spin–orbit coupling, which would split Bi 6p."], "structure": {"cell": {"a": 3.397, "c": 14.203}, "sites": [["Sc", "2g", 0, 0, 0.3215], ["Sc", "2h", "1/3", "2/3", 0.1516], ["Ge", "1a", 0, 0, 0], ["C", "2i", "2/3", "1/3", 0.2419], ["Bi", "1d", "1/3", "2/3", 0.5]], "relaxed_in": "r²SCAN", "starting_structure": "a calculated one from the Open Quantum Materials Database"}, "values": {"filled_shells": {"Sc 3d": {"electrons_per_atom": 1.7, "centre_eV": null, "lower_mark_eV": null, "upper_mark_eV": -0.9}, "Ge 4s": {"electrons_per_atom": 1.6, "centre_eV": -8.06, "lower_mark_eV": -9.5, "upper_mark_eV": -5.2}, "Ge 4p": {"electrons_per_atom": 3.0, "centre_eV": -2.04, "lower_mark_eV": -4.7, "upper_mark_eV": -0.8}, "C 2p": {"electrons_per_atom": 3.5, "centre_eV": -2.19, "lower_mark_eV": -3.5, "upper_mark_eV": -1.5}, "Bi 6s": {"electrons_per_atom": 1.8, "centre_eV": -11.41, "lower_mark_eV": -13.1, "upper_mark_eV": -7.3}, "Bi 6p": {"electrons_per_atom": 3.6, "centre_eV": -3.21, "lower_mark_eV": null, "upper_mark_eV": -1.1}}, "states_at_the_fermi_level_per_eV_per_atom": 0.33, "mean_states_per_eV_per_atom_in_ranges_from_the_fermi_level": {"−1.5 to 0 eV": 0.34, "−0.3 to 0 eV": 0.24, "0 to 0.3 eV": 0.35, "0 to 1.5 eV": 0.45}, "shares_at_the_fermi_level_percent": {"Sc 3d": 70, "Ge 4p": 13, "Bi 6p": 12, "C 2p": 1, "Bi 6s": 1, "Ge 4s": 1, "the rest": 4}, "states_at_the_fermi_level_per_eV_per_atom_of_its_element": {"Sc 3d": 0.46, "Ge 4s": 0.015, "Ge 4p": 0.34, "C 2p": 0.015, "Bi 6s": 0.015, "Bi 6p": 0.31}}, "ground_state": {"method": "r²SCAN", "program": "our DFT code", "energy_above_hull_meV_per_atom": 10, "magnetic_order": "none"}, "notes_on_the_results": {"notes": ["Part of Sc 3d lies far down, among the s bands, which pull its lower mark down to −7.6 eV, and can pull its centre too, which comes out at −2.42 eV, so neither is given as a value.", "Part of Bi 6p lies far down, among the s bands, which pull its lower mark down to −6.1 eV, so that isn't given as a value.", "Within 1.5 eV of the Fermi level the density of states, per eV and atom and averaged over about 0.1 eV, is highest (1.49) at the lower end of that range. Within 1.5 eV of the Fermi level it is lowest (0.15) at −0.70 eV."]}, "run_times": {"this_property": ["Our DFT code, r²SCAN single point with density of states (8 atoms, 432 k-points, 2,420-point k-mesh for the density of states): 57 s on 4 vCPUs (AMD EPYC)."]}}